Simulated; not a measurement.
{"formula": "Pd4Cu5Ge", "space_group": "P-1", "property": "optical response and colour of a metal", "method": {"name": "r²SCAN", "program": "dft", "known_error": "In our tests on 21 metals, its reflectance near 633 nm missed the measured one by 4 percentage points in the median, but by 19 to 28 in copper, TiN and AuAl₂, and in an earlier test by 38 in VN."}, "notes": ["The spectrum is that of independent particles, without local fields or spin–orbit coupling. The free electrons' damping isn't calculated, but taken as 0.1 eV. The transitions between bands are smeared by 0.1 eV, and their lifetimes, which would smooth peaks and dips, are left out.", "A reflectance is a flat surface's at normal incidence, and the colour is that of its mirror reflection in daylight. They and ε are means over polarisations. The film is free-standing and has that mean ε, and the sunlight is AM1.5G. The sphere is far smaller than the wavelength, and a value for a range is a mean over photon energy.", "r²SCAN puts the filled d bands of Cu too high, so any transitions from them begin too low, in a true metal by some tenths of an eV.", "The lowest plasmon is taken as the first energy at which ε₁ rises through zero with an ε₂ under 2, or under 5 if that zero is sharp."], "values": {"unscreened_plasma_energy_of_free_electrons_eV": 5.26, "least_unscreened_plasma_energy_over_polarisations_eV": 4.3, "polarisation_of_plasmon_and_onset": "in the direction in which the crystal conducts best", "lowest_plasmon_eV": null, "interband_onset_eV": null, "reflectance_percent": {"450 nm": 55, "550 nm": 62, "633 nm": 65, "650 nm": 65}, "permittivity_at_633_nm": {"ε1": -9.9, "ε2": 19}, "interband_ε2": {"0.5 eV": 83, "0.75 eV": 46, "1 eV": 32, "1.25 eV": 28, "1.5 eV": 25, "2 eV": 18, "3 eV": 9.8, "5 eV": 5.6}, "plasmonic_quality_−ε1/ε2_at_633_nm": 0.52, "colour_CIELAB": {"L*": 83, "a*": 0, "b*": 6, "C*": 6}, "sunlight_absorbed_by_an_opaque_piece_percent": 34, "daylight_through_a_10_nm_film_percent": 26, "width_of_hyperbolic_range_eV": 0.0, "absorption_of_a_small_sphere_in_water_um2_per_um3": {"400 to 700 nm": 20, "700 to 1350 nm": 4.5}, "mean_interband_ε2_from_800_to_2500_nm": 39}, "structure": {"cell": {"a": 4.412, "b": 5.277, "c": 6.106, "alpha": 75.97, "beta": 74.07, "gamma": 79.79}, "sites": [["Pd", "2i", 0.1824, 0.7895, 0.6151], ["Pd", "2i", 0.3761, 0.6008, 0.1988], ["Cu", "1a", 0, 0, 0], ["Cu", "2i", 0.219, 0.2827, 0.6011], ["Cu", "2i", 0.4117, 0.0831, 0.2009], ["Ge", "1c", 0, 0.5, 0]], "relaxed_in": "r²SCAN", "starting_structure": "a calculated one from the Alexandria database"}, "ground_state": {"method": "r²SCAN", "program": "dft", "energy_above_hull_meV_per_atom": 28, "magnetic_order": "none"}, "notes_on_the_results": {"notes": ["The free electrons' plasma energy is 5.26 eV (6.4 at 18° from a, 4.9 at 10° from c and 4.3 at 26° from b). The plasmon is given for light polarised in the direction in which the crystal conducts best. That polarisation's ε₁ first rises through zero at 7.57 eV, but with an ε₂ of 3.6 that is too damped to count as a plasmon. With such a loss a zero counts only if its width is under a fifth of its energy, and this one's width is more than that energy. That polarisation has no plasmon up to 24 eV.", "For light polarised in the direction in which the crystal conducts best, the ε₂ of the transitions between bands is already over 1 at 0.3 eV, the lowest energy that is looked at, so no onset is given.", "At 633 nm, depending on the polarisation, the reflectance runs from 63 to 67%, a contrast of 4 points.", "The absorption of a small sphere of it in water has no strong, clear peak between 0.5 and 5 eV, but rises to 69 μm² per μm³ by 5 eV. The sphere's plasmon needs ε₁ near −3.5 and a small ε₂.", "From 4.79 eV to 5.68 eV, ε₁ is negative for one polarisation and positive for another, and that is the widest of several such stretches. But to count as hyperbolic it has to be larger in size than ε₂ in both, and no such range is 0.05 eV wide. Within that stretch it comes nearest at 4.99 eV, where ε is −0.51 + 5.7i at 20° from a and 0.52 + 5.5i at 22° from b."]}, "run_times": {"this_property": ["r²SCAN single point with independent-particle optics (10 atoms, 486 k-points, 154 bands, k·p interpolation between the k-points): 1.8 min on 16 vCPUs (AMD EPYC)."]}}